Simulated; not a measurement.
{"formula": "Hf3Cr2Ga6", "space_group": "Pmmn", "property": "electric field gradients and quadrupole couplings", "method": {"name": "r²SCAN", "program": "dft", "known_error": "In our tests on 74 crystals, none a known magnet or with a U, 83 quadrupole couplings lay typically 10% from the measured ones, but small ones can be far off, and in four salts with nearly degenerate d orbitals Fe's Mössbauer splittings were mostly 1.6 to 3 times too large."}, "notes": ["The gradients are for atoms at rest. Vzz is the tensor's principal value of largest size. A coupling is the size of eQVzz/h, for the isotope's tabulated quadrupole moment Q (Stone, IAEA, INDC(NDS)-0833, 2021). A site's number counts its element's sites in the structure's order.", "Spin–orbit coupling is left out, which can move the gradients at and beside Hf. In our tests it moved some heavy elements' by next to nothing, and Bi's in Bi₂Se₃ by over half.", "The gradients are those of the magnetic state, whose order, uneven filling of the orbitals or slight distortion can give a site a gradient or an asymmetry that the structure's symmetry forbids. Where it makes a site's atoms differ, the largest is given. An NQR line leaves out the hyperfine field of that order, which would split it.", "The remaining notes are on the crystal's structure and ground state.", "r²SCAN can give a metal moments that are too large, or that the real one lacks, and can choose the wrong order."], "caution": "Some of these results are doubtful; see the notes after them.", "values": {"sites": {"Hf1": {"Vzz_1e21_V_per_m2": 10.5, "asymmetry": 0.4, "isotope": "177Hf", "quadrupole_coupling_size_MHz": 859, "highest_NQR_line_MHz": 181}, "Hf2": {"Vzz_1e21_V_per_m2": 8.32, "asymmetry": 0.93, "isotope": "177Hf", "quadrupole_coupling_size_MHz": 678, "highest_NQR_line_MHz": 132}, "Cr": {"Vzz_1e21_V_per_m2": 3.3, "asymmetry": 0.24, "isotope": "53Cr", "quadrupole_coupling_size_MHz": 12.0, "highest_NQR_line_MHz": 6.04}, "Ga1": {"Vzz_1e21_V_per_m2": 9.69, "asymmetry": 0.63, "Vzz_axis": "along a", "isotope": "69Ga", "quadrupole_coupling_size_MHz": 40.1, "highest_NQR_line_MHz": 21.3}, "Ga2": {"Vzz_1e21_V_per_m2": 7.71, "asymmetry": 0.83, "Vzz_axis": "along c", "isotope": "69Ga", "quadrupole_coupling_size_MHz": 31.9, "highest_NQR_line_MHz": 17.7}, "Ga3": {"Vzz_1e21_V_per_m2": 6.9, "asymmetry": 0.26, "Vzz_axis": "at 84° to its shortest bond (to Cr)", "isotope": "69Ga", "quadrupole_coupling_size_MHz": 28.5, "highest_NQR_line_MHz": 14.4}, "Ga4": {"Vzz_1e21_V_per_m2": -5.0, "asymmetry": 0.59, "Vzz_axis": "along b", "isotope": "69Ga", "quadrupole_coupling_size_MHz": 20.7, "highest_NQR_line_MHz": 10.9}}}, "structure": {"origin_choice": 2, "cell": {"a": 5.373, "b": 8.762, "c": 7.786}, "sites": [["Hf", "2a", 0.25, 0.25, 0.2341], ["Hf", "4e", 0.25, 0.5319, 0.6417], ["Cr", "4c", 0, 0, 0], ["Ga", "2a", 0.25, 0.25, 0.8726], ["Ga", "2b", 0.25, 0.75, 0.9167], ["Ga", "4e", 0.25, 0.558, 0.2728], ["Ga", "4f", 0.0092, 0.25, 0.551]], "relaxed_in": "r²SCAN", "starting_structure": "a calculated one from the Materials Project"}, "ground_state": {"method": "r²SCAN", "program": "dft", "energy_above_hull_meV_per_atom": 0, "magnetic_order": "antiferromagnetic"}, "notes_on_the_results": {"notes": ["By Löwdin's projections, Ga1's p orbital along the axis of Vzz holds 0.58 electrons, and the two across it 0.83 each on average; Ga2's p orbital along the axis of Vzz holds 0.69 electrons, and the two across it 0.89 each on average; Ga3's p orbital along the axis of Vzz holds 0.69 electrons, and the two across it 0.84 each on average. These counts move charge from anions to cations, so they compare only between sites with like neighbours, and to about 0.03 electron. In our tests such counts followed large changes of a gradient, but not always those of about 10%.", "At Hf1, Hf2 and Cr, a coarser mesh of k-points may change the gradient by up to a quarter, or by 0.04 × 10²¹ V/m² where it is small.", "Where the asymmetry is near 1, Vzz's sign and axis say little."]}, "run_times": {"this_property": ["r²SCAN single point with electric field gradients, 2 runs (22 atoms, spin-polarised): 2.1 min (240 k-points) and 3.1 min (480 k-points) on 16 vCPUs (AMD EPYC).", "r²SCAN single point (22 atoms, 240 k-points, spin-polarised): 2.3 min on 16 vCPUs (AMD EPYC).", "Together these used 2.0 vCPU-hours."]}}